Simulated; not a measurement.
{"material": "Au₇In₃ with Ag on 21 of 42 Au sites and Sb on 5 of 18 In sites", "family": "alloyed compounds of solder joints and wire bonds", "design": {"compound": "Au7In3", "pad_additive": "Ag", "pad_percent": 50, "solder_additive": "Sb", "solder_percent": 30}, "formula": "Au21Ag21In13Sb5", "started_from": "a measured structure of the plain compound (Journal of the Less Common Metals, 1975; Crystallography Open Database 1510587)", "space_group_of_that_start": "P-3", "method": "r²SCAN, at 0 K, with the cell and atoms relaxed and without spin–orbit coupling", "check_against_measurements": {"summary": "For plain compounds the change of volume passed its check against diffraction, where differences between two missed by 1.6 percentage points (root mean square, 106 crystals), or 2.1 for those of Fe and Co (19). So did an additive's effect on it in alloys without Fe or Co, missing by 0.8 in 10 series. The heat was compared with calorimetry on 52 crystals, and on 11 additions, whose effects it missed by 3.7 kJ for each mole of atoms, against a bar of 2.5, and the energy above rivals is unchecked.", "properties": {"change of volume": {"bar": "missed, with an error in an additive's effect of 1.01 percentage points in alloys with Fe or Co, the only ones that missed, against a bar of 1 and 1.7 for predicting no change", "least_change_taken_as_resolved": "2.2 percentage points"}, "heat of reaction": {"bar": "missed, with an error in a change of 11 kJ for each mole of atoms, against a bar of 8 and 27 for predicting no change", "least_change_taken_as_resolved": "11.1 kJ/mol of atoms"}}}, "warnings": "The compound is in the lowest of the ordered structures that were tried, which isn't always the one that is known, and it may form only when hot or under pressure. Most measured compounds of Cu, Ni, Fe and Co give out more heat than is calculated, so a positive heat needn't mean that one doesn't form. The rivals are the elements and a list of binary compounds, calculated in the same way, with no solid solutions or ternary compounds. Phonons aren't tested.", "volume_change_on_forming_from_the_solid_elements_percent": -5.69, "heat_of_formation_kJ_per_mole_of_atoms": -7.93, "energy_above_its_rivals_kJ_per_mole_of_atoms": 3.97, "rivals_lowest_mixture_by_shares_of_the_atoms": {"Ag": 0.35, "Au3In2": 0.521, "AuSb2": 0.113, "InSb": 0.017}, "largest_move_of_an_atom_on_relaxing_angstrom": 0.72, "largest_strain_of_the_cells_shape_percent": 1.0, "passes_the_test_of_stability": false, "test_of_stability": "On relaxing, no atom moves by over 0.6 Å and the cell's shape strains by at most 12%. The crystal also lies at most 5 kJ for each mole of atoms above its rivals, or, if the compound without additives already lies above its own rivals, at most 5 kJ more than that.", "volume_cubic_angstrom_per_atom": 19.348, "density_g_per_cm3": 12.163, "structure_before_relaxing": {"cell_angstrom": [[8.6896, 0.0, 0.0], [0.0, 12.4742, 0.0], [0.0, -6.2371, 10.803]], "symbols": ["Au", "Ag", "Au", "Au", "Ag", "Ag", "Ag", "Au", "Ag", "Au", "Ag", "Au", "Ag", "Ag", "Ag", "Ag", "Ag", "Ag", "Au", "Ag", "Au", "Ag", "Au", "Ag", "Ag", "Ag", "Ag", "Ag", "Au", "Ag", "Au", "Au", "Au", "Au", "Au", "Au", "Au", "Au", "Au", "Au", "Au", "Ag", "Sb", "In", "In", "Sb", "In", "In", "In", "Sb", "In", "Sb", "In", "Sb", "In", "In", "In", "In", "In", "In"], "fractional_positions": [[0.0, 0.0, 0.0], [0.5, 0.0, 0.0], [0.175, 0.33333, 0.66667], [0.825, 0.66667, 0.33333], [0.688, 0.33333, 0.66667], [0.312, 0.66667, 0.33333], [0.425, 0.013, 0.233], [0.575, 0.987, 0.767], [0.425, 0.767, 0.78], [0.575, 0.233, 0.22], [0.425, 0.22, 0.987], [0.575, 0.78, 0.013], [0.083, 0.037, 0.244], [0.917, 0.963, 0.756], [0.083, 0.756, 0.793], [0.917, 0.244, 0.207], [0.083, 0.207, 0.963], [0.917, 0.793, 0.037], [0.629, 0.087, 0.445], [0.371, 0.913, 0.555], [0.629, 0.555, 0.642], [0.371, 0.445, 0.358], [0.629, 0.358, 0.913], [0.371, 0.642, 0.087], [0.294, 0.108, 0.471], [0.706, 0.892, 0.529], [0.294, 0.529, 0.637], [0.706, 0.471, 0.363], [0.294, 0.363, 0.892], [0.706, 0.637, 0.108], [0.126, 0.108, 0.686], [0.874, 0.892, 0.314], [0.126, 0.314, 0.422], [0.874, 0.686, 0.578], [0.126, 0.578, 0.892], [0.874, 0.422, 0.108], [0.794, 0.139, 0.704], [0.206, 0.861, 0.296], [0.794, 0.296, 0.435], [0.206, 0.704, 0.565], [0.794, 0.565, 0.861], [0.206, 0.435, 0.139], [0.754, 0.022, 0.186], [0.246, 0.978, 0.814], [0.754, 0.814, 0.836], [0.246, 0.186, 0.164], [0.754, 0.164, 0.978], [0.246, 0.836, 0.022], [0.956, 0.14, 0.498], [0.044, 0.86, 0.502], [0.956, 0.502, 0.642], [0.044, 0.498, 0.358], [0.956, 0.358, 0.86], [0.044, 0.642, 0.14], [0.457, 0.167, 0.694], [0.543, 0.833, 0.306], [0.457, 0.306, 0.473], [0.543, 0.694, 0.527], [0.457, 0.527, 0.833], [0.543, 0.473, 0.167]]}, "structure_after_relaxing": {"cell_angstrom": [[8.7451, -0.0008, 0.0289], [-0.0016, 12.4113, -0.0143], [0.0363, -6.2182, 10.7031]], "symbols": ["Au", "Ag", "Au", "Au", "Ag", "Ag", "Ag", "Au", "Ag", "Au", "Ag", "Au", "Ag", "Ag", "Ag", "Ag", "Ag", "Ag", "Au", "Ag", "Au", "Ag", "Au", "Ag", "Ag", "Ag", "Ag", "Ag", "Au", "Ag", "Au", "Au", "Au", "Au", "Au", "Au", "Au", "Au", "Au", "Au", "Au", "Ag", "Sb", "In", "In", "Sb", "In", "In", "In", "Sb", "In", "Sb", "In", "Sb", "In", "In", "In", "In", "In", "In"], "fractional_positions": [[-0.0038, 0.00154, 0.0015], [0.50079, -0.00086, -0.00029], [0.11883, 0.33203, 0.65994], [0.74225, 0.66706, 0.33529], [0.69258, 0.33226, 0.66723], [0.35367, 0.66391, 0.33308], [0.41933, 0.02778, 0.24097], [0.57017, 0.98233, 0.76552], [0.41723, 0.75904, 0.79256], [0.56843, 0.24744, 0.2145], [0.41577, 0.21242, 0.96837], [0.56037, 0.77414, 0.01378], [0.07146, 0.0369, 0.25756], [0.92447, 0.96029, 0.75675], [0.07175, 0.75234, 0.79287], [0.92113, 0.25566, 0.20582], [0.06498, 0.20905, 0.95478], [0.92415, 0.79373, 0.03832], [0.5924, 0.08527, 0.46578], [0.40398, 0.91814, 0.52812], [0.58497, 0.53231, 0.61961], [0.3959, 0.47129, 0.39126], [0.59502, 0.38084, 0.91816], [0.39776, 0.60387, 0.07889], [0.25995, 0.11024, 0.47495], [0.73842, 0.91774, 0.53893], [0.25353, 0.52852, 0.63781], [0.73574, 0.46676, 0.38579], [0.25368, 0.35337, 0.87751], [0.7351, 0.62231, 0.08358], [0.14346, 0.10256, 0.6907], [0.8901, 0.86923, 0.30365], [0.13753, 0.30844, 0.41559], [0.89022, 0.69899, 0.57754], [0.1375, 0.58434, 0.88779], [0.88886, 0.42981, 0.12182], [0.7903, 0.16124, 0.74893], [0.24646, 0.85321, 0.27966], [0.79413, 0.25534, 0.41611], [0.24744, 0.72353, 0.58029], [0.78001, 0.58768, 0.83965], [0.23289, 0.42568, 0.13693], [0.74899, 0.02593, 0.1848], [0.24932, 0.9712, 0.81334], [0.74516, 0.81375, 0.83152], [0.24745, 0.17962, 0.1579], [0.74364, 0.17071, 0.98286], [0.24706, 0.8391, 0.02906], [0.92402, 0.12023, 0.51677], [0.07572, 0.86061, 0.49643], [0.92146, 0.48589, 0.60893], [0.06981, 0.51124, 0.37184], [0.92648, 0.39393, 0.8748], [0.06784, 0.63658, 0.13483], [0.46288, 0.17175, 0.70605], [0.5667, 0.82921, 0.27949], [0.46021, 0.29226, 0.46445], [0.56776, 0.72101, 0.55296], [0.45258, 0.52254, 0.82219], [0.56398, 0.45669, 0.17418]]}, "additives_sites": "One ordered arrangement, the lowest that the learned potential PET-MAD found on relaxing candidates. It also gave the starting volume.", "run_times": ["search of arrangements with the learned potential PET-MAD (60 atoms): 5,019 s on 16 vCPUs (AMD EPYC).", "r²SCAN relaxation of the cell (60 atoms): 4,896 s on 16 vCPUs (Intel Xeon).", "r²SCAN relaxation of the cell, 3 runs (60 atoms): 4,809 to 5,566 s each on 60 vCPUs (AMD EPYC, Intel Xeon).", "r²SCAN bands in the DFT code (60 atoms): 919 s on 60 vCPUs (Intel Xeon)."]}